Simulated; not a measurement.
{"formula": "Na2ZnSi3O8", "space_group": "P2_1", "property": "infrared spectrum", "method": {"name": "r²SCAN, from the harmonic vibrations at Γ and the Born charges", "program": "dft", "known_error": "In our tests of r²SCAN on 200 measured infrared and Raman lines of 41 crystals, half of the frequencies were within 1.6% and nine in ten within 7%, soft ones worst, but no intensity was compared with a measurement."}, "notes": ["By symmetry, the optical modes are 41A + 40B, seen in both Raman and infrared spectra.", "Only a few kinds of bond are examined in naming a mode's motion, so it may also stretch others.", "The lines are at their harmonic, transverse frequencies. Stability away from Γ wasn't calculated. Intensities are areas, averaged over directions and for a mole of the formula as it's written. A relative one has the largest as 100. Brackets give the direction of the field that is absorbed. Only the main shares of the kinetic energy are given.", "The remaining notes are on the crystal's structure and ground state.", "The gap in r²SCAN is typically 20 to 30% too narrow, by our tests."], "values": {"infrared_active_lines": 81, "strongest_line_cm-1": 965, "its_intensity_km_per_mol": 1189, "total_intensity_km_per_mol": 8157, "highest_polar_longitudinal_frequency_cm-1": 1167, "lines": [{"frequency_cm-1": 78, "symmetry": "B (⊥ b)", "relative_intensity": 2, "raman_active": true, "kinetic_energy": "Na 61%, O 20%, Zn 16%"}, {"frequency_cm-1": 83, "symmetry": "A (∥ b)", "relative_intensity": 0, "raman_active": true, "kinetic_energy": "O 43%, Zn 27%, Si 21%"}, {"frequency_cm-1": 86, "symmetry": "A (∥ b)", "relative_intensity": 2, "raman_active": true, "kinetic_energy": "Na 89%"}, {"frequency_cm-1": 104, "symmetry": "A (∥ b)", "relative_intensity": 0, "raman_active": true, "kinetic_energy": "O 43%, Zn 33%, Na 22%"}, {"frequency_cm-1": 117, "symmetry": "A (∥ b)", "relative_intensity": 0, "raman_active": true, "kinetic_energy": "O 60%, Na 22%"}, {"frequency_cm-1": 118, "symmetry": "B (⊥ b)", "relative_intensity": 1, "raman_active": true, "kinetic_energy": "Na 48%, Zn 26%, O 21%"}, {"frequency_cm-1": 128, "symmetry": "A (∥ b)", "relative_intensity": 0, "raman_active": true, "kinetic_energy": "O 35%, Zn 27%, Na 27%"}, {"frequency_cm-1": 138, "symmetry": "B (⊥ b)", "relative_intensity": 2, "raman_active": true, "kinetic_energy": "O 53%, Na 28%"}, {"frequency_cm-1": 140, "symmetry": "A (∥ b)", "relative_intensity": 0, "raman_active": true, "kinetic_energy": "O 46%, Zn 30%, Si 21%"}, {"frequency_cm-1": 144, "symmetry": "B (⊥ b)", "relative_intensity": 2, "raman_active": true, "kinetic_energy": "Na 45%, O 32%, Zn 17%"}, {"frequency_cm-1": 149, "symmetry": "B (⊥ b)", "relative_intensity": 1, "raman_active": true, "kinetic_energy": "Na 63%, O 28%"}, {"frequency_cm-1": 149, "symmetry": "A (∥ b)", "relative_intensity": 0, "raman_active": true, "kinetic_energy": "Na 60%, O 28%"}, {"frequency_cm-1": 150, "symmetry": "B (⊥ b)", "relative_intensity": 4, "raman_active": true, "kinetic_energy": "O 50%, Zn 21%, Na 16%"}, {"frequency_cm-1": 158, "symmetry": "A (∥ b)", "relative_intensity": 1, "raman_active": true, "kinetic_energy": "Na 76%"}, {"frequency_cm-1": 163, "symmetry": "A (∥ b)", "relative_intensity": 4, "raman_active": true, "kinetic_energy": "Na 79%"}, {"frequency_cm-1": 167, "symmetry": "B (⊥ b)", "relative_intensity": 5, "raman_active": true, "kinetic_energy": "Na 54%, O 37%"}, {"frequency_cm-1": 171, "symmetry": "A (∥ b)", "relative_intensity": 1, "raman_active": true, "kinetic_energy": "Na 41%, O 35%"}, {"frequency_cm-1": 175, "symmetry": "B (⊥ b)", "relative_intensity": 4, "raman_active": true, "kinetic_energy": "Na 44%, O 32%"}, {"frequency_cm-1": 180, "symmetry": "A (∥ b)", "relative_intensity": 0, "raman_active": true, "kinetic_energy": "O 40%, Na 38%"}, {"frequency_cm-1": 186, "symmetry": "B (⊥ b)", "relative_intensity": 3, "raman_active": true, "kinetic_energy": "O 44%, Na 28%, Zn 22%"}, {"frequency_cm-1": 189, "symmetry": "B (⊥ b)", "relative_intensity": 2, "raman_active": true, "kinetic_energy": "O 51%, Na 26%"}, {"frequency_cm-1": 193, "symmetry": "B (⊥ b)", "relative_intensity": 0, "raman_active": true, "kinetic_energy": "O 46%, Na 35%, Si 16%"}, {"frequency_cm-1": 199, "symmetry": "A (∥ b)", "relative_intensity": 0, "raman_active": true, "kinetic_energy": "O 49%, Na 36%"}, {"frequency_cm-1": 201, "symmetry": "A (∥ b)", "relative_intensity": 1, "raman_active": true, "kinetic_energy": "O 62%, Na 20%"}, {"frequency_cm-1": 202, "symmetry": "B (⊥ b)", "relative_intensity": 7, "raman_active": true, "kinetic_energy": "Na 48%, O 37%"}, {"frequency_cm-1": 213, "symmetry": "B (⊥ b)", "relative_intensity": 1, "raman_active": true, "kinetic_energy": "Na 50%, O 29%, Zn 19%"}, {"frequency_cm-1": 219, "symmetry": "A (∥ b)", "relative_intensity": 0, "raman_active": true, "kinetic_energy": "O 49%, Zn 25%, Na 19%"}, {"frequency_cm-1": 228, "symmetry": "A (∥ b)", "relative_intensity": 1, "raman_active": true, "kinetic_energy": "O 47%, Na 30%"}, {"frequency_cm-1": 238, "symmetry": "B (⊥ b)", "relative_intensity": 3, "raman_active": true, "kinetic_energy": "O 74%"}, {"frequency_cm-1": 239, "symmetry": "A (∥ b)", "relative_intensity": 8, "raman_active": true, "kinetic_energy": "O 67%, Si 20%"}, {"frequency_cm-1": 243, "symmetry": "B (⊥ b)", "relative_intensity": 0, "raman_active": true, "kinetic_energy": "O 51%, Zn 28%, Si 17%"}, {"frequency_cm-1": 278, "symmetry": "A (∥ b)", "relative_intensity": 0, "raman_active": true, "kinetic_energy": "O 72%, Si 24%"}, {"frequency_cm-1": 286, "symmetry": "B (⊥ b)", "relative_intensity": 0, "raman_active": true, "kinetic_energy": "O 79%"}, {"frequency_cm-1": 310, "symmetry": "A (∥ b)", "relative_intensity": 0, "raman_active": true, "kinetic_energy": "O 85%"}, {"frequency_cm-1": 326, "symmetry": "B (⊥ b)", "relative_intensity": 4, "raman_active": true, "kinetic_energy": "O 83%, Si 15%"}, {"frequency_cm-1": 329, "symmetry": "A (∥ b)", "relative_intensity": 2, "raman_active": true, "kinetic_energy": "O 71%, Si 16%"}, {"frequency_cm-1": 337, "symmetry": "B (⊥ b)", "relative_intensity": 1, "raman_active": true, "kinetic_energy": "O 62%, Si 30%"}, {"frequency_cm-1": 351, "symmetry": "A (∥ b)", "relative_intensity": 3, "raman_active": true, "kinetic_energy": "O 72%, Si 25%"}, {"frequency_cm-1": 361, "symmetry": "B (⊥ b)", "relative_intensity": 4, "raman_active": true, "kinetic_energy": "O 61%, Si 34%"}, {"frequency_cm-1": 364, "symmetry": "A (∥ b)", "relative_intensity": 2, "raman_active": true, "kinetic_energy": "O 70%, Si 19%"}, {"frequency_cm-1": 375, "symmetry": "B (⊥ b)", "relative_intensity": 3, "raman_active": true, "kinetic_energy": "O 71%, Si 24%"}, {"frequency_cm-1": 392, "symmetry": "A (∥ b)", "relative_intensity": 2, "raman_active": true, "kinetic_energy": "O 75%, Si 24%"}, {"frequency_cm-1": 404, "symmetry": "B (⊥ b)", "relative_intensity": 3, "raman_active": true, "kinetic_energy": "O 74%, Si 23%"}, {"frequency_cm-1": 405, "symmetry": "B (⊥ b)", "relative_intensity": 2, "raman_active": true, "kinetic_energy": "O 85%"}, {"frequency_cm-1": 417, "symmetry": "A (∥ b)", "relative_intensity": 0, "raman_active": true, "kinetic_energy": "O 83%"}, {"frequency_cm-1": 431, "symmetry": "B (⊥ b)", "relative_intensity": 3, "raman_active": true, "kinetic_energy": "O 79%, Si 17%"}, {"frequency_cm-1": 440, "symmetry": "A (∥ b)", "relative_intensity": 3, "raman_active": true, "kinetic_energy": "O 73%, Si 25%"}, {"frequency_cm-1": 447, "symmetry": "A (∥ b)", "relative_intensity": 0, "raman_active": true, "kinetic_energy": "O 78%, Si 19%"}, {"frequency_cm-1": 449, "symmetry": "B (⊥ b)", "relative_intensity": 29, "raman_active": true, "kinetic_energy": "O 80%, Si 17%"}, {"frequency_cm-1": 459, "symmetry": "B (⊥ b)", "relative_intensity": 10, "raman_active": true, "kinetic_energy": "O 75%, Si 22%"}, {"frequency_cm-1": 475, "symmetry": "A (∥ b)", "relative_intensity": 17, "raman_active": true, "kinetic_energy": "O 81%, Si 17%"}, {"frequency_cm-1": 508, "symmetry": "A (∥ b)", "relative_intensity": 7, "raman_active": true, "kinetic_energy": "O 67%, Si 29%"}, {"frequency_cm-1": 510, "symmetry": "B (⊥ b)", "relative_intensity": 11, "raman_active": true, "kinetic_energy": "O 71%, Si 28%"}, {"frequency_cm-1": 523, "symmetry": "A (∥ b)", "relative_intensity": 1, "raman_active": true, "kinetic_energy": "O 80%, Si 15%"}, {"frequency_cm-1": 523, "symmetry": "B (⊥ b)", "relative_intensity": 19, "raman_active": true, "kinetic_energy": "O 79%, Si 16%"}, {"frequency_cm-1": 548, "symmetry": "A (∥ b)", "relative_intensity": 6, "raman_active": true, "kinetic_energy": "O 73%, Si 23%"}, {"frequency_cm-1": 566, "symmetry": "B (⊥ b)", "relative_intensity": 3, "raman_active": true, "kinetic_energy": "O 74%, Si 21%"}, {"frequency_cm-1": 612, "symmetry": "A (∥ b)", "relative_intensity": 0, "raman_active": true, "kinetic_energy": "O 63%, Si 36%"}, {"frequency_cm-1": 626, "symmetry": "B (⊥ b)", "relative_intensity": 2, "raman_active": true, "kinetic_energy": "Si 50%, O 49%"}, {"frequency_cm-1": 674, "symmetry": "B (⊥ b)", "relative_intensity": 18, "raman_active": true, "kinetic_energy": "O 57%, Si 42%"}, {"frequency_cm-1": 708, "symmetry": "A (∥ b)", "relative_intensity": 9, "raman_active": true, "kinetic_energy": "Si 59%, O 41%", "motion": "stretches Si–O"}, {"frequency_cm-1": 731, "symmetry": "A (∥ b)", "relative_intensity": 3, "raman_active": true, "kinetic_energy": "Si 58%, O 41%"}, {"frequency_cm-1": 751, "symmetry": "B (⊥ b)", "relative_intensity": 1, "raman_active": true, "kinetic_energy": "Si 59%, O 41%", "motion": "stretches Si–O"}, {"frequency_cm-1": 779, "symmetry": "A (∥ b)", "relative_intensity": 12, "raman_active": true, "kinetic_energy": "Si 73%, O 27%", "motion": "stretches Si–O"}, {"frequency_cm-1": 796, "symmetry": "B (⊥ b)", "relative_intensity": 1, "raman_active": true, "kinetic_energy": "Si 63%, O 37%", "motion": "stretches Si–O"}, {"frequency_cm-1": 932, "symmetry": "B (⊥ b)", "relative_intensity": 43, "raman_active": true, "kinetic_energy": "O 68%, Si 32%", "motion": "stretches Si–O"}, {"frequency_cm-1": 948, "symmetry": "A (∥ b)", "relative_intensity": 16, "raman_active": true, "kinetic_energy": "O 69%, Si 31%", "motion": "stretches Si–O"}, {"frequency_cm-1": 961, "symmetry": "A (∥ b)", "relative_intensity": 16, "raman_active": true, "kinetic_energy": "O 76%, Si 24%", "motion": "stretches Si–O"}, {"frequency_cm-1": 965, "symmetry": "B (⊥ b)", "relative_intensity": 100, "raman_active": true, "kinetic_energy": "O 76%, Si 24%", "motion": "stretches Si–O"}, {"frequency_cm-1": 969, "symmetry": "A (∥ b)", "relative_intensity": 47, "raman_active": true, "kinetic_energy": "O 79%, Si 21%", "motion": "stretches Si–O"}, {"frequency_cm-1": 1003, "symmetry": "A (∥ b)", "relative_intensity": 39, "raman_active": true, "kinetic_energy": "O 59%, Si 40%", "motion": "stretches Si–O"}, {"frequency_cm-1": 1007, "symmetry": "B (⊥ b)", "relative_intensity": 39, "raman_active": true, "kinetic_energy": "O 63%, Si 37%", "motion": "stretches Si–O"}, {"frequency_cm-1": 1009, "symmetry": "A (∥ b)", "relative_intensity": 21, "raman_active": true, "kinetic_energy": "O 68%, Si 32%", "motion": "stretches Si–O"}, {"frequency_cm-1": 1028, "symmetry": "B (⊥ b)", "relative_intensity": 8, "raman_active": true, "kinetic_energy": "O 73%, Si 27%", "motion": "stretches Si–O"}, {"frequency_cm-1": 1039, "symmetry": "B (⊥ b)", "relative_intensity": 1, "raman_active": true, "kinetic_energy": "O 64%, Si 36%", "motion": "stretches Si–O"}, {"frequency_cm-1": 1052, "symmetry": "A (∥ b)", "relative_intensity": 2, "raman_active": true, "kinetic_energy": "O 78%, Si 22%", "motion": "stretches Si–O"}, {"frequency_cm-1": 1058, "symmetry": "A (∥ b)", "relative_intensity": 2, "raman_active": true, "kinetic_energy": "O 77%, Si 23%", "motion": "stretches Si–O"}, {"frequency_cm-1": 1059, "symmetry": "B (⊥ b)", "relative_intensity": 15, "raman_active": true, "kinetic_energy": "O 77%, Si 23%", "motion": "stretches Si–O"}, {"frequency_cm-1": 1069, "symmetry": "B (⊥ b)", "relative_intensity": 27, "raman_active": true, "kinetic_energy": "O 74%, Si 26%", "motion": "stretches Si–O"}, {"frequency_cm-1": 1084, "symmetry": "A (∥ b)", "relative_intensity": 0, "raman_active": true, "kinetic_energy": "O 65%, Si 34%", "motion": "stretches Si–O"}, {"frequency_cm-1": 1093, "symmetry": "B (⊥ b)", "relative_intensity": 67, "raman_active": true, "kinetic_energy": "O 65%, Si 35%", "motion": "stretches Si–O"}]}, "structure": {"cell": {"a": 6.39, "b": 8.585, "c": 6.645, "beta": 103.78}, "sites": [["Na", "2a", 0.0895, 0, 0.4703], ["Na", "2a", 0.3309, 0.4392, 0.2181], ["Zn", "2a", 0.4662, 0.6284, 0.6056], ["Si", "2a", 0.0898, 0.1351, 0.9877], ["Si", "2a", 0.2528, 0.8174, 0.8956], ["Si", "2a", 0.3512, 0.3004, 0.7329], ["O", "2a", 0.0788, 0.9603, 0.8857], ["O", "2a", 0.1311, 0.2592, 0.8143], ["O", "2a", 0.1579, 0.6646, 0.9921], ["O", "2a", 0.2499, 0.1509, 0.2082], ["O", "2a", 0.2852, 0.7932, 0.6677], ["O", "2a", 0.2918, 0.4407, 0.5695], ["O", "2a", 0.4348, 0.1433, 0.6493], ["O", "2a", 0.4785, 0.8652, 0.0553]], "relaxed_in": "r²SCAN", "starting_structure": "a measured one from the Crystallography Open Database"}, "ground_state": {"method": "r²SCAN", "program": "dft", "energy_above_hull_meV_per_atom": 0, "magnetic_order": "none"}, "notes_on_the_results": {"notes": ["The Born charges, as means over directions and each element's atoms, are 1.11 for Na, 1.98 for Zn, 3.07 for Si and −1.68 for O. A line's dipole needn't follow from the mean Born charges, since their principal values run from −2.76 to −1.06 for O."]}, "run_times": {"this_property": ["r²SCAN DFPT Γ-point phonons, permittivity and Born charges with their ground state (28 atoms, 36 k-points, further k-points of its own for the field's response): 51 s on 16 vCPUs (AMD EPYC)."]}}